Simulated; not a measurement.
{"material": "β-Al₀.₅Ga₁.₅O₃/β-Al₁.₅In₀.₅O₃ on β-Al₀.₅Ga₁.₅O₃(010)", "family": "junctions of β-Ga₂O₃'s alloys", "design": {"substrate": "beta-Al0.5Ga1.5O3", "face": "010", "first": "beta-Al0.5Ga1.5O3", "second": "beta-Al1.5In0.5O3"}, "junction": "β-Al₀.₅Ga₁.₅O₃/β-Al₁.₅In₀.₅O₃ on β-Al₀.₅Ga₁.₅O₃(010)", "structure": "β-gallia", "substrate": "β-Al₀.₅Ga₁.₅O₃", "face": "(010)", "method": {"program": "dft", "version": "0.2.0 for most permittivities and relaxations of superlattices", "settings": "PAW at 520 eV. Each layer is relaxed in r²SCAN as a strained bulk crystal. Its band edges are those of a dielectric-dependent hybrid, which is PBE0 with its share of exact exchange set once to the inverse of the layer's electronic permittivity in r²SCAN. r²SCAN adds the shifts from a finer k-mesh and from spin–orbit coupling. The potentials at the atoms of an r²SCAN superlattice line up the two layers, whose middles are held while the interfaces relax, and the barriers are the mean of its two interfaces'."}, "check_against_measurements": {"summary": "The barrier for electrons was compared with 10 measured junctions of β-(Al,Ga)₂O₃ on β-Ga₂O₃ (Bhuiyan et al., 2020, 2021 and 2023; Wakabayashi et al., 2018), each a valence offset from photoemission plus measured gaps, with up to 52% Al, which was rounded to eighths. Its mean error was 0.07 eV in a value and 0.12 eV in a change between two junctions, but nine of the ten come from one laboratory and are uncertain by 0.15 to 0.2 eV, and four are on (100), which isn't offered here since its calculated value depends by up to 0.2 eV on where the alloy's cell is cut. The barrier for holes, on which the type of alignment rests, failed its check, and the face's effect, alloys with In or more Al, other substrates and the gaps are unchecked.", "properties": {"barrier for electrons": {"bar": "met", "least_change_taken_as_resolved": "0.2 eV"}}, "failed": {"barrier for holes": "an error in a change of 0.133 eV, against a bar of 0.06 and 0.125 for predicting no change"}}, "warnings": "An alloy is one small ordered cell, the interfaces are undoped, and the atoms don't vibrate. Whether a layer could be grown, or would relax its strain, separate or take another structure, is untested.", "definitions": "The barrier for electrons is the second layer's conduction edge less the first's, and that for holes is the first's valence edge less the second's. Of the four methods, the last is the result, and the only one that the check against measurements speaks of. The substrate only sets the lattice in the plane. Strain is positive under tension, against a lattice that in an alloy is interpolated linearly between calculated ones.", "barriers_from_the_first_layer_into_the_second_eV": {"r²SCAN": {"electrons": 0.287, "holes": 0.058}, "HSE06": {"electrons": 0.183, "holes": 0.087}, "dielectric-dependent hybrid": {"electrons": 0.276, "holes": 0.291}, "that hybrid with spin–orbit coupling": {"electrons": 0.277, "holes": 0.292}}, "calculated_alignment": "straddling (type I)", "layers": [{"material": "β-Al₀.₅Ga₁.₅O₃", "is_an_ordered_model_of_an_alloy": true, "strains_along_the_cell_vectors_in_the_plane_percent": [0.0, 0.0], "principal_strains_in_the_plane_percent": [-0.0, 0.0], "strain_along_the_growth_percent": -0.35, "mean_bonds_A": {"Al–O": 1.939, "Ga–O": 1.987, "Ga–O in tetrahedra": 1.842}, "electronic_permittivity_r2scan": 3.55, "share_of_exact_exchange": 0.282, "orbitals_of_the_edges_r2scan": {"valence": {"O 2p": 0.984, "Ga 3d": 0.011}, "conduction": {"O 2s": 0.308, "O 2p": 0.046, "Al 3s": 0.074, "Ga 4s": 0.559, "Ga 4p": 0.012}}, "gap_eV": {"r²SCAN": 3.394, "HSE06": 4.526, "dielectric-dependent hybrid": 5.583, "that hybrid with spin–orbit coupling": 5.583}, "structure_before_relaxing_A": {"symbols": ["O", "O", "O", "O", "O", "O", "O", "O", "O", "O", "O", "O", "Al", "Al", "Ga", "Ga", "Ga", "Ga", "Ga", "Ga"], "cell": [[5.761, 0.0, 0.0], [-2.910677, 11.787965, 0.0], [0.0, 0.0, 3.007]], "positions": [[0.153448, 1.945014, 0.0], [2.739896, 2.039318, 0.0], [0.036881, 5.846831, 0.0], [2.813442, 5.941134, 0.0], [0.110427, 9.748647, 0.0], [2.696875, 9.842951, 0.0], [4.26878, 0.047152, 1.5035], [1.565766, 3.854665, 1.5035], [4.152213, 3.948968, 1.5035], [-1.30189, 7.838997, 1.5035], [1.284557, 7.933301, 1.5035], [-1.418457, 11.740813, 1.5035], [2.962416, 4.007908, 0.0], [-0.112093, 7.780057, 0.0], [1.343246, 1.886074, 1.5035], [1.507077, 9.901891, 1.5035], [4.318034, 1.060917, 0.0], [-1.467711, 10.727048, 0.0], [-0.012373, 4.833066, 1.5035], [2.862695, 6.954899, 1.5035]]}, "structure_after_relaxing_A": {"symbols": ["O", "O", "O", "O", "O", "O", "O", "O", "O", "O", "O", "O", "Al", "Al", "Ga", "Ga", "Ga", "Ga", "Ga", "Ga"], "cell": [[5.761, 0.0, 0.0], [-2.910677, 11.787965, 0.0], [0.0, 0.0, 2.996331]], "positions": [[0.148571, 1.977294, -0.0], [2.762828, 2.112978, -0.0], [0.02595, 5.896006, -0.0], [2.824373, 5.89196, 0.0], [0.087495, 9.674987, 0.0], [2.701752, 9.810671, 0.0], [4.266325, 0.030011, 1.498166], [1.598847, 3.895765, 1.498166], [4.111105, 3.992489, 1.498166], [-1.260782, 7.795476, 1.498166], [1.251476, 7.8922, 1.498166], [-1.416002, 11.757954, 1.498166], [2.954173, 4.044732, -0.0], [-0.10385, 7.743233, 0.0], [1.365793, 1.907407, 1.498166], [1.48453, 9.880558, 1.498166], [4.314434, 1.085655, -0.0], [-1.464111, 10.702311, 0.0], [-0.021219, 4.838561, 1.498166], [2.871541, 6.949404, 1.498166]]}}, {"material": "β-Al₁.₅In₀.₅O₃", "is_an_ordered_model_of_an_alloy": true, "strains_along_the_cell_vectors_in_the_plane_percent": [-0.19, -1.15], "principal_strains_in_the_plane_percent": [-1.75, 0.06], "strain_along_the_growth_percent": 1.14, "mean_bonds_A": {"In–O": 2.131, "Al–O": 1.965, "Al–O in tetrahedra": 1.771}, "electronic_permittivity_r2scan": 3.22, "share_of_exact_exchange": 0.311, "orbitals_of_the_edges_r2scan": {"valence": {"O 2p": 0.969, "Al 3p": 0.02}, "conduction": {"O 2s": 0.286, "O 2p": 0.093, "In 5s": 0.308, "In 5p": 0.022, "Al 3s": 0.284, "Al 3p": 0.007}}, "gap_eV": {"r²SCAN": 3.739, "HSE06": 4.795, "dielectric-dependent hybrid": 6.15, "that hybrid with spin–orbit coupling": 6.152}, "structure_before_relaxing_A": {"symbols": ["O", "O", "O", "O", "O", "O", "O", "O", "O", "O", "O", "O", "In", "In", "Al", "Al", "Al", "Al", "Al", "Al"], "cell": [[5.761, 0.0, 0.0], [-2.910677, 11.787965, 0.0], [0.0, 0.0, 3.050533]], "positions": [[0.153448, 1.945014, 0.0], [2.739896, 2.039318, 0.0], [0.036881, 5.846831, 0.0], [2.813442, 5.941134, 0.0], [0.110427, 9.748647, 0.0], [2.696875, 9.842951, 0.0], [4.26878, 0.047152, 1.525266], [1.565766, 3.854665, 1.525266], [4.152213, 3.948968, 1.525266], [-1.30189, 7.838997, 1.525266], [1.284557, 7.933301, 1.525266], [-1.418457, 11.740813, 1.525266], [2.962416, 4.007908, 0.0], [-0.112093, 7.780057, 0.0], [1.343246, 1.886074, 1.525266], [1.507077, 9.901891, 1.525266], [4.318034, 1.060917, 0.0], [-1.467711, 10.727048, 0.0], [-0.012373, 4.833066, 1.525266], [2.862695, 6.954899, 1.525266]]}, "structure_after_relaxing_A": {"symbols": ["O", "O", "O", "O", "O", "O", "O", "O", "O", "O", "O", "O", "In", "In", "Al", "Al", "Al", "Al", "Al", "Al"], "cell": [[5.761, 0.0, 0.0], [-2.910677, 11.787965, 0.0], [0.0, 0.0, 3.069649]], "positions": [[0.150068, 1.744549, 0.0], [2.699842, 1.831552, 0.0], [0.076218, 5.638753, 0.0], [2.774105, 6.149212, 0.0], [0.150481, 9.956413, -0.0], [2.700254, 10.043416, 0.0], [4.287493, 0.109599, 1.534824], [1.404394, 3.666267, 1.534824], [4.270592, 3.897381, 1.534824], [-1.42027, 7.890584, 1.534824], [1.445929, 8.121698, 1.534824], [-1.43717, 11.678366, 1.534824], [2.896124, 3.989346, 0.0], [-0.045801, 7.79862, 0.0], [1.289018, 1.716217, 1.534824], [1.561305, 10.071748, 1.534824], [4.301933, 0.993898, 0.0], [-1.45161, 10.794067, 0.0], [0.003512, 4.738366, 1.534824], [2.846811, 7.049599, 1.534824]]}}], "superlattice": {"thicknesses_A": {"β-Al₀.₅Ga₁.₅O₃": 10.5, "β-Al₁.₅In₀.₅O₃": 10.7}, "atoms_held": [2, 5, 9, 12, 16, 19, 22, 25, 29, 32, 36, 39, 44, 47, 50, 53, 58, 61, 64, 67, 71, 74, 78, 81, 85, 88, 93, 96, 100, 103, 107, 110, 113, 116, 121, 124, 127, 130, 135, 138], "structure_before_relaxing_A": {"symbols": ["O", "O", "O", "O", "O", "O", "O", "O", "O", "O", "O", "O", "O", "O", "O", "O", "O", "O", "O", "O", "O", "O", "O", "O", "O", "O", "O", "O", "O", "O", "O", "O", "O", "O", "O", "O", "O", "O", "O", "O", "O", "O", "Al", "Al", "Al", "Al", "Al", "Al", "Al", "Ga", "Ga", "Ga", "Ga", "Ga", "Ga", "Ga", "Ga", "Ga", "Ga", "Ga", "Ga", "Ga", "Ga", "Ga", "Ga", "Ga", "Ga", "Ga", "Ga", "Ga", "O", "O", "O", "O", "O", "O", "O", "O", "O", "O", "O", "O", "O", "O", "O", "O", "O", "O", "O", "O", "O", "O", "O", "O", "O", "O", "O", "O", "O", "O", "O", "O", "O", "O", "O", "O", "O", "O", "O", "O", "O", "O", "In", "In", "In", "In", "In", "In", "In", "Al", "Al", "Al", "Al", "Al", "Al", "Al", "Al", "Al", "Al", "Al", "Al", "Al", "Al", "Al", "Al", "Al", "Al", "Al", "Al", "Al"], "cell": [[5.761, 0.0, 0.0], [-2.910677, 11.787965, 0.0], [0.0, 0.0, 21.23093]], "positions": [[0.148571, 1.977294, -0.0], [0.148571, 1.977294, 2.996331], [0.148571, 1.977294, 5.992662], [0.148571, 1.977294, 8.988993], [2.762828, 2.112978, 2.996331], [2.762828, 2.112978, 5.992662], [2.762828, 2.112978, 8.988993], [0.02595, 5.896006, -0.0], [0.02595, 5.896006, 2.996331], [0.02595, 5.896006, 5.992662], [0.02595, 5.896006, 8.988993], [2.824373, 5.89196, 2.996331], [2.824373, 5.89196, 5.992662], [2.824373, 5.89196, 8.988993], [0.087495, 9.674987, -0.0], [0.087495, 9.674987, 2.996331], [0.087495, 9.674987, 5.992662], [0.087495, 9.674987, 8.988993], [2.701752, 9.810671, 2.996331], [2.701752, 9.810671, 5.992662], [2.701752, 9.810671, 8.988993], [4.266325, 0.030011, 1.498166], [4.266325, 0.030011, 4.494497], [4.266325, 0.030011, 7.490828], [1.598847, 3.895765, 1.498166], [1.598847, 3.895765, 4.494497], [1.598847, 3.895765, 7.490828], [1.598847, 3.895765, 10.487159], [4.111105, 3.992489, 1.498166], [4.111105, 3.992489, 4.494497], [4.111105, 3.992489, 7.490828], [-1.260782, 7.795476, 1.498166], [-1.260782, 7.795476, 4.494497], [-1.260782, 7.795476, 7.490828], [-1.260782, 7.795476, 10.487159], [1.251476, 7.8922, 1.498166], [1.251476, 7.8922, 4.494497], [1.251476, 7.8922, 7.490828], [-1.416002, 11.757954, 1.498166], [-1.416002, 11.757954, 4.494497], [-1.416002, 11.757954, 7.490828], [-1.416002, 11.757954, 10.487159], [2.954173, 4.044732, -0.0], [2.954173, 4.044732, 2.996331], [2.954173, 4.044732, 5.992662], [2.954173, 4.044732, 8.988993], [-0.10385, 7.743233, 2.996331], [-0.10385, 7.743233, 5.992662], [-0.10385, 7.743233, 8.988993], [1.365793, 1.907407, 1.498166], [1.365793, 1.907407, 4.494497], [1.365793, 1.907407, 7.490828], [1.48453, 9.880558, 1.498166], [1.48453, 9.880558, 4.494497], [1.48453, 9.880558, 7.490828], [1.48453, 9.880558, 10.487159], [4.314434, 1.085655, -0.0], [4.314434, 1.085655, 2.996331], [4.314434, 1.085655, 5.992662], [4.314434, 1.085655, 8.988993], [-1.464111, 10.702311, 2.996331], [-1.464111, 10.702311, 5.992662], [-1.464111, 10.702311, 8.988993], [-0.021219, 4.838561, 1.498166], [-0.021219, 4.838561, 4.494497], [-0.021219, 4.838561, 7.490828], [2.871541, 6.949404, 1.498166], [2.871541, 6.949404, 4.494497], [2.871541, 6.949404, 7.490828], [2.871541, 6.949404, 10.487159], [0.150068, 1.744549, 12.021983], [0.150068, 1.744549, 15.091632], [0.150068, 1.744549, 18.161281], [2.699842, 1.831552, 12.021983], [2.699842, 1.831552, 15.091632], [2.699842, 1.831552, 18.161281], [2.699842, 1.831552, 0.0], [0.076218, 5.638753, 12.021983], [0.076218, 5.638753, 15.091632], [0.076218, 5.638753, 18.161281], [2.774105, 6.149212, 12.021983], [2.774105, 6.149212, 15.091632], [2.774105, 6.149212, 18.161281], [2.774105, 6.149212, 0.0], [0.150481, 9.956413, 12.021983], [0.150481, 9.956413, 15.091632], [0.150481, 9.956413, 18.161281], [2.700254, 10.043416, 12.021983], [2.700254, 10.043416, 15.091632], [2.700254, 10.043416, 18.161281], [2.700254, 10.043416, 0.0], [4.287493, 0.109599, 10.487158], [4.287493, 0.109599, 13.556807], [4.287493, 0.109599, 16.626456], [4.287493, 0.109599, 19.696105], [1.404394, 3.666267, 13.556807], [1.404394, 3.666267, 16.626456], [1.404394, 3.666267, 19.696105], [4.270592, 3.897381, 10.487158], [4.270592, 3.897381, 13.556807], [4.270592, 3.897381, 16.626456], [4.270592, 3.897381, 19.696105], [-1.42027, 7.890584, 13.556807], [-1.42027, 7.890584, 16.626456], [-1.42027, 7.890584, 19.696105], [1.445929, 8.121698, 10.487158], [1.445929, 8.121698, 13.556807], [1.445929, 8.121698, 16.626456], [1.445929, 8.121698, 19.696105], [-1.43717, 11.678366, 13.556807], [-1.43717, 11.678366, 16.626456], [-1.43717, 11.678366, 19.696105], [2.896124, 3.989346, 12.021983], [2.896124, 3.989346, 15.091632], [2.896124, 3.989346, 18.161281], [-0.045801, 7.79862, 12.021983], [-0.045801, 7.79862, 15.091632], [-0.045801, 7.79862, 18.161281], [-0.045801, 7.79862, 0.0], [1.289018, 1.716217, 10.487158], [1.289018, 1.716217, 13.556807], [1.289018, 1.716217, 16.626456], [1.289018, 1.716217, 19.696105], [1.561305, 10.071748, 13.556807], [1.561305, 10.071748, 16.626456], [1.561305, 10.071748, 19.696105], [4.301933, 0.993898, 12.021983], [4.301933, 0.993898, 15.091632], [4.301933, 0.993898, 18.161281], [-1.45161, 10.794067, 12.021983], [-1.45161, 10.794067, 15.091632], [-1.45161, 10.794067, 18.161281], [-1.45161, 10.794067, 0.0], [0.003512, 4.738366, 10.487158], [0.003512, 4.738366, 13.556807], [0.003512, 4.738366, 16.626456], [0.003512, 4.738366, 19.696105], [2.846811, 7.049599, 13.556807], [2.846811, 7.049599, 16.626456], [2.846811, 7.049599, 19.696105]]}, "structure_after_relaxing_A": {"symbols": ["O", "O", "O", "O", "O", "O", "O", "O", "O", "O", "O", "O", "O", "O", "O", "O", "O", "O", "O", "O", "O", "O", "O", "O", "O", "O", "O", "O", "O", "O", "O", "O", "O", "O", "O", "O", "O", "O", "O", "O", "O", "O", "Al", "Al", "Al", "Al", "Al", "Al", "Al", "Ga", "Ga", "Ga", "Ga", "Ga", "Ga", "Ga", "Ga", "Ga", "Ga", "Ga", "Ga", "Ga", "Ga", "Ga", "Ga", "Ga", "Ga", "Ga", "Ga", "Ga", "O", "O", "O", "O", "O", "O", "O", "O", "O", "O", "O", "O", "O", "O", "O", "O", "O", "O", "O", "O", "O", "O", "O", "O", "O", "O", "O", "O", "O", "O", "O", "O", "O", "O", "O", "O", "O", "O", "O", "O", "O", "O", "In", "In", "In", "In", "In", "In", "In", "Al", "Al", "Al", "Al", "Al", "Al", "Al", "Al", "Al", "Al", "Al", "Al", "Al", "Al", "Al", "Al", "Al", "Al", "Al", "Al", "Al"], "cell": [[5.761, 0.0, 0.0], [-2.910677, 11.787965, 0.0], [0.0, 0.0, 21.23093]], "positions": [[0.191047, 1.877639, -0.102208], [0.16224, 1.97193, 2.968298], [0.148571, 1.977294, 5.992662], [0.201889, 1.877145, 9.064624], [2.757736, 2.095938, 2.992629], [2.762828, 2.112978, 5.992662], [2.743205, 2.072781, 9.033434], [0.051471, 5.69781, -0.087458], [0.026393, 5.881937, 2.969914], [0.02595, 5.896006, 5.992662], [0.05191, 5.887272, 9.053675], [2.790875, 5.849441, 3.014918], [2.824373, 5.89196, 5.992662], [2.79425, 5.855937, 8.987517], [0.125221, 9.916392, -0.094291], [0.099772, 9.696102, 2.994675], [0.087495, 9.674987, 5.992662], [0.099538, 9.717897, 8.972128], [2.698361, 9.881986, 2.990704], [2.701752, 9.810671, 5.992662], [2.696083, 9.891893, 9.009491], [4.27397, 0.080006, 1.472952], [4.266325, 0.030011, 4.494497], [4.270949, 0.057602, 7.505591], [1.59577, 3.855582, 1.483252], [1.598847, 3.895765, 4.494497], [1.5909, 3.881353, 7.485876], [1.485425, 3.785962, 10.380968], [4.07735, 3.978388, 1.514128], [4.111105, 3.992489, 4.494497], [4.119513, 3.987638, 7.461074], [-1.374135, 7.82284, 1.697572], [-1.260782, 7.795476, 4.494497], [-1.258939, 7.773952, 7.463167], [-1.332877, 7.864867, 10.282285], [1.318799, 7.951214, 1.614372], [1.251476, 7.8922, 4.494497], [1.257102, 7.895351, 7.482357], [-1.414039, 11.717845, 1.423386], [-1.416002, 11.757954, 4.494497], [-1.406385, 11.751115, 7.493072], [-1.421272, 11.74261, 10.566166], [2.916986, 3.991854, 0.034809], [2.939891, 4.01073, 3.017892], [2.954173, 4.044732, 5.992662], [2.938944, 3.992138, 8.920922], [-0.094576, 7.761563, 3.052761], [-0.10385, 7.743233, 5.992662], [-0.079033, 7.77707, 8.914883], [1.361226, 1.851999, 1.446847], [1.365793, 1.907407, 4.494497], [1.353716, 1.879283, 7.512015], [1.551394, 9.959017, 1.451608], [1.48453, 9.880558, 4.494497], [1.489023, 9.918831, 7.504959], [1.535076, 9.981245, 10.547978], [4.314376, 1.0713, -0.075114], [4.32169, 1.087147, 2.994316], [4.314434, 1.085655, 5.992662], [4.320452, 1.088092, 9.029227], [-1.443522, 10.720332, 2.972115], [-1.464111, 10.702311, 5.992662], [-1.447919, 10.737444, 9.027717], [-0.034989, 4.770952, 1.497589], [-0.021219, 4.838561, 4.494497], [-0.020969, 4.858105, 7.511439], [2.839163, 6.879621, 1.51093], [2.871541, 6.949404, 4.494497], [2.870061, 6.938643, 7.493955], [2.859131, 6.979774, 10.435551], [0.155207, 1.817622, 12.038599], [0.150068, 1.744549, 15.091632], [0.149329, 1.803735, 18.155421], [2.719472, 1.883077, 12.011395], [2.699842, 1.831552, 15.091632], [2.711226, 1.858162, 18.162958], [2.734816, 2.055189, -0.068867], [0.03333, 5.598145, 12.02128], [0.076218, 5.638753, 15.091632], [0.020887, 5.5872, 18.180168], [2.79569, 6.142836, 12.085009], [2.774105, 6.149212, 15.091632], [2.746689, 6.132883, 18.130236], [2.793566, 5.92159, -0.090415], [0.124487, 9.910459, 12.076473], [0.150481, 9.956413, 15.091632], [0.147635, 9.927346, 18.154554], [2.737307, 9.973014, 12.091971], [2.700254, 10.043416, 15.091632], [2.710941, 10.028802, 18.140228], [2.735938, 9.976851, -0.101367], [4.274971, 0.09381, 10.567287], [4.291793, 0.10395, 13.55802], [4.287493, 0.109599, 16.626456], [4.289795, 0.068255, 19.620098], [1.431755, 3.679091, 13.542155], [1.404394, 3.666267, 16.626456], [1.482682, 3.744594, 19.788878], [4.21478, 3.983021, 10.278354], [4.274405, 3.865007, 13.54507], [4.270592, 3.897381, 16.626456], [4.169807, 3.93705, 19.889364], [-1.416305, 7.899291, 13.545999], [-1.42027, 7.890584, 16.626456], [-1.475452, 7.858154, 19.699736], [1.308647, 7.980986, 10.35883], [1.418107, 8.107268, 13.54221], [1.445929, 8.121698, 16.626456], [1.42468, 8.065312, 19.707811], [-1.432978, 11.707912, 13.569015], [-1.43717, 11.678366, 16.626456], [-1.420329, 11.734027, 19.661533], [2.953273, 4.032138, 11.951621], [2.896124, 3.989346, 15.091632], [2.926157, 4.01296, 18.209794], [-0.097537, 7.741417, 11.962821], [-0.045801, 7.79862, 15.091632], [-0.064279, 7.752056, 18.182872], [-0.129079, 7.77806, 0.035758], [1.349366, 1.81769, 10.547927], [1.29957, 1.754641, 13.576977], [1.289018, 1.716217, 16.626456], [1.349433, 1.797962, 19.647904], [1.539968, 10.045705, 13.580968], [1.561305, 10.071748, 16.626456], [1.547715, 10.016652, 19.641126], [4.318831, 1.034492, 12.059948], [4.301933, 0.993898, 15.091632], [4.315388, 1.015769, 18.137577], [-1.447911, 10.793543, 12.063087], [-1.45161, 10.794067, 15.091632], [-1.444257, 10.785121, 18.153977], [-1.450593, 10.792602, -0.080741], [0.001472, 4.781637, 10.437847], [0.007567, 4.71941, 13.560211], [0.003512, 4.738366, 16.626456], [-0.026309, 4.686009, 19.722911], [2.840995, 7.071792, 13.579834], [2.846811, 7.049599, 16.626456], [2.812837, 6.965312, 19.696456]]}}, "run_times": ["r²SCAN relaxation of a strained layer in the DFT code, 2 runs (20 atoms): 26 to 29 s each on 16 vCPUs (Intel Xeon).", "r²SCAN bands and permittivity of a strained layer in the DFT code, 2 runs (20 atoms): 53 to 60 s each on 16 vCPUs (AMD EPYC).", "r²SCAN, HSE06, dielectric-dependent hybrid and spin–orbit levels of a strained layer in the DFT code, 2 runs (20 atoms): 50 to 65 s each on 16 vCPUs (AMD EPYC).", "r²SCAN relaxation of the superlattice (140 atoms): 121 s on 16 vCPUs (AMD EPYC)."]}